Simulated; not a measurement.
{"formula": "Ba2YCu3O7", "space_group": "Pmmm", "property": "the optical frequencies, with the atoms that move in each", "method": {"name": "lattice dynamics at Γ, starting from the crystal as relaxed in PBE", "program": "our DFT code", "run_in": "PBE", "as_run": ["Our DFT code calculated the vibrations at Γ by perturbation theory in PBE, for the relaxed crystal."], "in_general": "The harmonic frequencies at the zone centre of the primitive cell are calculated in the ground state's own method and magnetic order, for a metal or an insulator. They leave out the longitudinal shift, anharmonicity and the rest of the zone, so they can't show that a crystal is stable. Against 15 or more crystals' measurements, r²SCAN's and HSE06's highest frequency was typically 2 or 3% off, more if soft. Our DFT code gives the force constants, or VASP the forces on displaced atoms, from which our own scripts take them. The scripts impose the crystal's symmetry and the acoustic sum rule, and find the modes."}, "notes": ["Our DFT code calculated the vibrations at Γ by perturbation theory in PBE, for the relaxed crystal."], "values": {"lowest_optical_vibration_at_Γ_in_cm⁻¹": 57, "highest_vibration_at_Γ_without_the_longitudinal_shift_in_cm⁻¹": 551}, "structure": {"cell": {"a": 3.827, "b": 3.92, "c": 11.793}, "sites": [["Ba", "2q", 0, 0, 0.3197], ["Y", "1a", 0, 0, 0], ["Cu", "1h", 0.5, 0.5, 0.5], ["Cu", "2t", 0.5, 0.5, 0.1471], ["O", "1d", 0.5, 0, 0.5], ["O", "2r", 0, 0.5, 0.12], ["O", "2s", 0.5, 0, 0.1219], ["O", "2t", 0.5, 0.5, 0.3406]], "relaxed_in": "PBE", "starting_structure": "a measured one from the Crystallography Open Database"}, "notes_on_the_results": {"notes": ["Optical vibrations at Γ in cm⁻¹, each with the element that has the largest share of its kinetic energy: 57 (84% Ba), 66 (85% O), 70 (31% Y), 72 (86% Ba), 73 (32% Ba), 96 (49% Cu), 107 (79% Ba), 126 (65% Cu), 127 (67% Cu), 130 (63% Cu), 134 (78% Cu), 135 (38% Cu), 143 (53% Cu), 160 (54% Y), 166 (54% Y), 180 (60% Y), 190 (93% O), 201 (92% O), 205 (88% O), 253 (78% O), 272 (98% O), 304 (76% O), 316 (80% O), 325 (77% O), 326 (100% O), 328 (84% O), 335 (84% O), 353 (88% O), 382 (99% O), 442 (99% O), 450 (91% O), 489 (91% O), 494 (91% O), 514 (73% O), 545 (87% O), 551 (87% O).", "Each element's frequency in cm⁻¹, if one of its atoms moved in every primitive cell, all in step, with the other atoms held, as a root mean square over sites and directions: Ba 92, Y 153, Cu 220 and O 350. That leaves out the forces between an atom and its own copies, the nearest 3.8 Å away, so an atom that moved alone could be far faster. The root mean square of all the frequencies at Γ, with the three acoustic ones as zero, is 283 cm⁻¹."]}, "run_times": {"this_calculation": ["Our DFT code, PBE DFPT Γ-point phonons with their ground state (13 atoms, 486 k-points): 9.3 min on 16 vCPUs (Intel Xeon)."]}}